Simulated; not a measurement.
{"formula": "AsTeBr", "space_group": "P3m1", "property": "effective masses", "method": {"name": "r²SCAN+rVV10 without spin–orbit coupling or phonons, as the bare bands' conductivity masses, averaged over each edge's carriers at 300 K", "program": "The DFT code and BoltzTraP2 26.3.1", "known_error": "In our tests against HSE06 with spin–orbit coupling, r²SCAN's mean masses were 8% off for the electrons of 12 semiconductors and 13% off for the holes of nine, which were mostly too light."}, "notes": ["A carrier's mass is the harmonic mean over directions.", "The distance to the next band is the least at one k-point, among the states within 0.1 eV of the edge.", "Spin–orbit coupling on its heavy atoms can change the masses markedly.", "Coordinates of k are in the reciprocal axes of the conventional cell.", "The remaining notes are on the crystal's structure and ground state.", "The gap in r²SCAN+rVV10 is typically 20 to 30% too narrow, by our tests.", "With spin–orbit coupling a gap in r²SCAN+rVV10 is usually too narrow, so it needn't be nearer the real one than the gap without."], "structure": {"cell": {"a": 3.939, "c": 6.406}, "sites": [["As", "1a", 0, 0, 0], ["Te", "1b", "1/3", "2/3", 0.2464], ["Br", "1c", "2/3", "1/3", 0.7203]], "relaxed_in": "r²SCAN+rVV10", "starting_structure": "a calculated one from the Open Quantum Materials Database"}, "values": {"electron_mass_mₑ": 0.27, "electron_masses_by_direction_mₑ": {"in the ab plane": 0.21, "along c": 0.59}, "electron_density_of_states_mass_mₑ": 0.28, "effective_density_of_conduction_states_at_300_K_per_cm3": 3.8e+18, "conduction_bottom_at": "A", "distance_to_the_next_conduction_band_eV": 0.54, "hole_mass_mₑ": 0.71, "hole_masses_by_direction_mₑ": {"in the ab plane": 0.76, "along c": 0.64}, "hole_density_of_states_mass_mₑ": 1.9, "effective_density_of_valence_states_at_300_K_per_cm3": 6.8e+19, "valence_top_at": "near k = (0.03, 0.03, 0.5)", "distance_to_the_next_valence_band_eV": 1.0}, "ground_state": {"method": "r²SCAN+rVV10", "program": "dft", "energy_above_hull_meV_per_atom": 0, "magnetic_order": "none"}, "run_times": {"this_property": ["r²SCAN+rVV10 single point with band energies, 6 runs (3 atoms, 144 k-points): from 4 s (bands at 1 k-point) to 14 s (bands at 253 k-points) on 4 vCPUs, summing to 59 s.", "BoltzTraP2, band interpolation and Boltzmann transport (3 atoms, 2 bands, 555 irreducible k-points): 10 s on 4 vCPUs (Intel Xeon).", "Together these used 4.6 vCPU-minutes."]}}